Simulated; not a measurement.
{"formula": "YCdInS4", "space_group": "Imma", "property": "vacancy", "of": {"defect": "Y vacancy", "charge": 0}, "method": {"name": "r²SCAN supercell, relaxed in a fixed cell", "program": "dft", "known_error": "In 25 pure metals the vacancy's energy was 0.3 eV from the measured one on average and up to 1.1 eV off, and five vacancies other than O's in compounds with a gap were 0.2 to 1.1 eV too low; no alloy or metallic compound was checked, and of magnetic compounds only two oxides, whose O vacancies were 0.3 and 0.9 eV too high."}, "notes": ["It is in a supercell of 70 atoms that repeats every 11.1 Å.", "In the compound the chemical potential of Y is at most its element's, and wherever it is lower, the vacancy costs less by as much.", "Only the neutral defect was calculated, though in a crystal with a gap a charged one may cost less.", "The remaining notes are on the crystal's structure and ground state.", "The gap in r²SCAN is typically 20 to 30% too narrow, by our tests."], "structure": {"cell": {"a": 7.812, "b": 7.873, "c": 11.12}, "sites": [["Y", "4a", 0, 0, 0], ["Cd", "4e", 0, 0.25, 0.6239], ["In", "4c", 0.25, 0.25, 0.25], ["S", "8h", 0, 0.0223, 0.2469], ["S", "8i", 0.2385, 0.25, 0.0109]], "relaxed_in": "r²SCAN", "starting_structure": "a calculated one from the Alexandria database"}, "values": {"formation_energy_with_its_atom_put_in_its_element_eV": 8.94, "the_same_with_no_atom_moved_eV": 10.54, "element_as": "hcp Y (space group P6_3/mmc, ferromagnetic in r²SCAN, unlike the real metal; the moments lower that metal by about 40 meV per Y atom)", "change_of_net_moment_muB": 1.0}, "ground_state": {"method": "r²SCAN", "program": "dft", "energy_above_hull_meV_per_atom": 31, "magnetic_order": "none"}, "notes_on_the_results": {"notes": ["Relaxing moves the nearest atoms: 6 S by 0.05 to 0.28 Å inwards. That counts only the distance from the site, and the whole move is up to 1.19 Å. The distances that shorten by 0.4 Å or more, to under 3.6 Å, are 1 S–S from 4.04 to 1.99 Å and 1 S–S from 4.04 to 3.56 Å.", "The crystal's gap in r²SCAN is 1.63 eV, and the vacancy leaves 1.0 empty states in it, about 0.6 eV above the valence band. Its filled levels lie up to about 0.2 eV above the valence band.", "A learned potential (PET-OMat) gave DFT its first guess. It also pushed the atoms around this vacancy to look for other minima, and the lowest that it reached in that way led DFT to the form that counts. Such a search can miss a still lower one. Six further starting structures for DFT had a new bond between two of the vacancy's anions, or one anion moved into the empty site. Those gave no clearly lower form. Also relaxed: the same site from a starting structure with an anion in the empty site, 0.10 eV higher (its largest move is S's 2.43 Å, its shortest new contact is S–S at 2.12 Å and its highest filled level lies about 2.2 eV above the valence band); the same site from a starting structure with an anion in the empty site, 0.20 eV higher (its largest move is S's 2.34 Å, its shortest new contact is S–S at 2.05 Å and its highest filled level lies about 2.0 eV above the valence band); the same site from a starting structure with bonded anions, 0.26 eV higher (its largest move is S's 2.19 Å, its shortest new contact is S–S at 2.06 Å and its highest filled level lies about 0.7 eV above the valence band); the same site from a starting structure with bonded anions, 0.52 eV higher; the same site from a starting structure with bonded anions, 0.75 eV higher; the same site from the undistorted crystal, 1.31 eV higher."]}, "run_times": {"this_property": ["The learned potential PET-OMat, relaxations of a supercell with a vacancy (69 atoms, 1 defect position): 37 s on 16 vCPUs (Intel Xeon).", "r²SCAN relaxation in a fixed cell, 15 runs (4 k-points): from 17 s (69 atoms, 6 steps) to 2.2 min (69 atoms, spin-polarised, 9 steps) on 16 vCPUs, summing to 16 min.", "r²SCAN single point, 21 runs (69 atoms): from 20 s to 95 s (both of those: 4 k-points, spin-polarised) on 16 vCPUs, summing to 13 min.", "r²SCAN single point, 2 runs (14 atoms): 13 s (20 k-points) and 22 s (80 k-points) on 4 vCPUs (Intel Xeon).", "Together these used 7.8 vCPU-hours.", "Its runs, timed or not, include those on the perfect crystal, but not any shared ones behind its element's energy."]}}